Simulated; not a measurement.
{"formula": "Cu5As2", "space_group": "Ibam", "property": "surface energy and work function", "of": {"face": "(0 2 1)", "termination": "2 Cu, with CuAs2 at 0.16 Å beneath it as cut"}, "method": {"name": "r²SCAN on a slab", "program": "dft", "known_error": "In our r²SCAN tests, work functions were 0.2 eV too low on average and up to 0.7 (37 faces of 16 crystals), and five elements' mean surface energies within 21% of measurement; compounds' are untested."}, "notes": ["The surface stress is rough: in our test on one face of a metal, it went from 0.8 to 1.9 N/m with the mesh and the thickness.", "The cut breaks 25.4 Cu–As (2.50 to 2.78 Å) and 23.3 Cu–Cu (2.59 to 2.77 Å) bonds per nm², for the two new faces together.", "The slab is bare and stoichiometric. A learned potential (PET-OMat) chose its cut and starting positions, from which r²SCAN relaxed it, with its middle held. A reconstruction may have been missed, and no other thickness was tried."], "caution": "Some of these results are doubtful; see the notes after them.", "values": {"surface_energy_J_per_m2": 0.71, "work_function_eV": 4.85, "tensile_surface_stress_averaged_over_directions_N_per_m": 0.8, "outer_atoms_move_out_from_slab_middle_A": {"Cu": {"least": -0.36, "greatest": -0.17}}}, "structure": {"cell": {"a": 5.937, "b": 11.457, "c": 5.531}, "sites": [["Cu", "4a", 0, 0, 0.25], ["Cu", "8g", 0, 0.2303, 0.25], ["Cu", "8j", 0.1909, 0.3961, 0], ["As", "8j", 0.2242, 0.6172, 0]], "relaxed_in": "r²SCAN", "starting_structure": "a measured one from the Crystallography Open Database", "slab": {"atoms": 84, "thickness_A": 11.9, "surface_cell": {"a": 5.94, "b": 15.93, "gamma": 90.0}}}, "ground_state": {"method": "r²SCAN", "program": "dft", "energy_above_hull_meV_per_atom": 52, "magnetic_order": "none"}, "notes_on_the_results": {"notes": ["Relaxing forms new Cu–Cu bonds of 2.71 Å in place of severed ones.", "Relaxed in a learned potential, the crystal itself gains a little by distorting, which may have lowered this surface energy by up to 0.03 J/m²."]}, "run_times": {"this_property": ["The learned potential PET-OMat, first guess at the structure, which DFT may not use (14 atoms): 11 s on 4 vCPUs (AMD EPYC).", "The learned potential PET-OMat, screening and relaxations of candidate slabs, 4 runs (at most 112 atoms): from 75 s (1 face) to 7.3 min (14 faces) on 16 vCPUs (AMD EPYC), summing to 12 min.", "r²SCAN relaxation in a fixed cell, 5 runs (cell with vacuum): from 36 s (28 atoms, 49 k-points, 5 steps) to 2.7 min (56 atoms, 25 k-points, 14 steps) on 16 vCPUs (AMD EPYC), summing to 7.0 min.", "r²SCAN single point, 10 runs: from 40 s (14 atoms, 1,300 k-points) to 2.1 min (84 atoms, 40 k-points, cell with vacuum) on 16 vCPUs (AMD EPYC), summing to 11 min.", "Together these used 8.1 vCPU-hours.", "These runs were for 5 cuts of its faces together."]}}